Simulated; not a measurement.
{"series": "The intrinsic stacking fault on (1 1 1) in zinc-blende ZnS, by biaxial strain", "what_changes": "the biaxial strain", "about": "These values are gathered from the members' own records, and the series may have further members that aren't given here. A pair of members is compared in the methods that have both. The methods disagree on it if two put it in opposite orders, each by more than any stated margin, and it's otherwise too close to tell if one is within that margin. Signs are counted likewise. A percentage is null where the mean size is within the margin. Agreement between methods doesn't show that they're right.", "quantities": [{"quantity": "the fault's energy, in mJ/m²", "methods_and_checks": [{"for": ["−2% of biaxial strain", "+2% of biaxial strain"], "about": "r²SCAN relaxed a member in the DFT code, with plane waves and PAW, and any other functional is a single point on that structure, scaled to its own volume but for HSE06 and TASK. The strain lies in the fault's plane, and the crystal is free along the normal. Against measured intrinsic, I2 and single Shockley faults in 20 semiconductors, the median error was 10% (6 mJ/m²) in r²SCAN, 11% in HSE06, 18% in PBEsol and 29% in LDA. r²SCAN missed by a factor of 1.7 to 4.6 in ZnO, where it was low, and in GaN, InN, BeO, ZnS and ZnSe, where it was high. Other stackings' energies weren't checked. The effect of strain or of carriers hasn't been checked against measurements."}, {"for": ["none"], "about": "r²SCAN relaxed a member in the DFT code, with plane waves and PAW, and any other functional is a single point on that structure, scaled to its own volume but for HSE06 and TASK. Against measured intrinsic, I2 and single Shockley faults in 20 semiconductors, the median error was 10% (6 mJ/m²) in r²SCAN, 11% in HSE06, 18% in PBEsol and 29% in LDA. r²SCAN missed by a factor of 1.7 to 4.6 in ZnO, where it was low, and in GaN, InN, BeO, ZnS and ZnSe, where it was high. Other stackings' energies weren't checked."}], "members": [{"member": "−2% of biaxial strain", "r2SCAN": 7.0, "HSE06": 2.2, "PBEsol": 6.5, "LDA": 7.8}, {"member": "none", "r2SCAN": 12.4, "HSE06": 5.6, "PBEsol": 12.8, "LDA": 16.3}, {"member": "+2% of biaxial strain", "r2SCAN": 16.0, "HSE06": 7.4, "PBEsol": 17.2, "LDA": 22.8}], "agreement": {"margin": 2.0, "all methods": {"on_each_member's_sign": {"agree": 3, "disagree": 0}, "on_each_pair's_order": {"agree": 2, "disagree": 0, "too_close_to_tell": 1}}, "HSE06 against r2SCAN": {"on_each_member's_sign": {"agree": 3, "disagree": 0}, "on_each_pair's_order": {"agree": 2, "disagree": 0, "too_close_to_tell": 1}, "mean_difference": -6.73, "mean_absolute_difference_as_percent_of_the_mean_size": 57.1, "mean_absolute_difference_in_changes_between_members_as_percent_of_their_mean_size": 42.2}, "PBEsol against r2SCAN": {"on_each_member's_sign": {"agree": 3, "disagree": 0}, "on_each_pair's_order": {"agree": 3, "disagree": 0}, "mean_difference": 0.367, "mean_absolute_difference_as_percent_of_the_mean_size": 5.9, "mean_absolute_difference_in_changes_between_members_as_percent_of_their_mean_size": 18.9}, "LDA against r2SCAN": {"on_each_member's_sign": {"agree": 3, "disagree": 0}, "on_each_pair's_order": {"agree": 3, "disagree": 0}, "mean_difference": 3.83, "mean_absolute_difference_as_percent_of_the_mean_size": 32.5, "mean_absolute_difference_in_changes_between_members_as_percent_of_their_mean_size": 66.7}}}, {"quantity": "the narrowing of the gap in the repeated cell, in eV", "methods_and_checks": [{"for": ["−2% of biaxial strain", "+2% of biaxial strain"], "about": "Repeating the fault confines an edge that it doesn't bind, which lessens a narrowing or makes it negative. A lone fault has no such part. r²SCAN relaxed a member in the DFT code, with plane waves and PAW, and any other functional is a single point on that structure, scaled to its own volume but for HSE06 and TASK. Against 12 measured falls of an exciton's energy at stacking faults, HSE06's narrowing had a median error of 23% (0.03 eV). It was within 15% for six of seven faults in 4H-SiC and 78% too large for the (4,1) fault, and 31 to 52% too small in GaN, ZnO and GaAs. Other boundaries' levels weren't checked. Cells half as long again moved five narrowings by 0.02 eV (14%) on average, and more than doubled 3C-SiC's, which is polar. The effect of strain or of carriers hasn't been checked against measurements."}, {"for": ["none"], "about": "Repeating the fault confines an edge that it doesn't bind, which lessens a narrowing or makes it negative. A lone fault has no such part. r²SCAN relaxed a member in the DFT code, with plane waves and PAW, and any other functional is a single point on that structure, scaled to its own volume but for HSE06 and TASK. Against 12 measured falls of an exciton's energy at stacking faults, HSE06's narrowing had a median error of 23% (0.03 eV). It was within 15% for six of seven faults in 4H-SiC and 78% too large for the (4,1) fault, and 31 to 52% too small in GaN, ZnO and GaAs. Other boundaries' levels weren't checked. Cells half as long again moved five narrowings by 0.02 eV (14%) on average, and more than doubled 3C-SiC's, which is polar."}], "members": [{"member": "−2% of biaxial strain", "HSE06": -0.003, "r2SCAN": -0.005, "TASK": -0.007}, {"member": "none", "HSE06": -0.006, "r2SCAN": -0.007, "TASK": -0.009}, {"member": "+2% of biaxial strain", "HSE06": -0.016, "r2SCAN": -0.017, "TASK": -0.017}], "agreement": {"margin": 0.01, "all methods": {"on_each_member's_sign": {"agree": 1, "disagree": 0, "too_close_to_tell": 2}, "on_each_pair's_order": {"agree": 0, "disagree": 0, "too_close_to_tell": 3}}, "r2SCAN against HSE06": {"on_each_member's_sign": {"agree": 1, "disagree": 0, "too_close_to_tell": 2}, "on_each_pair's_order": {"agree": 1, "disagree": 0, "too_close_to_tell": 2}, "mean_difference": -0.00133, "mean_absolute_difference_as_percent_of_the_mean_size": null, "mean_absolute_difference_in_changes_between_members_as_percent_of_their_mean_size": null}, "TASK against HSE06": {"on_each_member's_sign": {"agree": 1, "disagree": 0, "too_close_to_tell": 2}, "on_each_pair's_order": {"agree": 0, "disagree": 0, "too_close_to_tell": 3}, "mean_difference": -0.00267, "mean_absolute_difference_as_percent_of_the_mean_size": null, "mean_absolute_difference_in_changes_between_members_as_percent_of_their_mean_size": null}}}]}